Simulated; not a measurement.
{"formula": "V8C7", "space_group": "P4_332", "property": "vacancy", "of": {"defect": "V vacancy", "site": ["V", "24e", 0.1051, 0.1312, 0.8779], "charge": 0}, "method": {"name": "r²SCAN supercell, relaxed in a fixed cell", "program": "dft", "known_error": "In 25 pure metals the vacancy's energy was 0.3 eV from the measured one on average and up to 1.1 eV off; no alloy or metallic compound was checked, and of magnetic compounds only two oxides, whose O vacancies were 0.3 and 0.9 eV too high."}, "notes": ["Those differ slightly, which adds to the error of any difference between the runs, and can by itself fail a check.", "It is in a supercell of 60 atoms that repeats every 8.3 Å.", "In the compound the chemical potential of V is at most its element's, and wherever it is lower, the vacancy costs less by as much.", "An element's sites are numbered in the order in which the structure lists them."], "values": {"formation_energy_with_its_atom_put_in_its_element_eV": 4.5, "the_same_with_no_atom_moved_eV": 4.76, "element_as": "bcc V (space group Im-3m)", "change_of_net_moment_muB": 0.0}, "structure": {"cell": {"a": 8.3}, "sites": [["V", "8c", 0.3783, 0.3783, 0.3783], ["V", "24e", 0.1051, 0.1312, 0.8779], ["C", "4a", 0.125, 0.125, 0.125], ["C", "12d", 0.125, 0.3742, 0.8758], ["C", "12d", 0.125, 0.6293, 0.6207]], "relaxed_in": "r²SCAN", "starting_structure": "a calculated one from the Materials Project"}, "ground_state": {"method": "r²SCAN", "program": "dft", "energy_above_hull_meV_per_atom": 3, "magnetic_order": "none"}, "notes_on_the_results": {"notes": ["Of the sites that DFT relaxed, the cheapest is V2.", "Relaxing moves the nearest atoms: 5 C by 0.01 Å outwards on average.", "A learned potential (PET-OMat) gave DFT its first guesses, and found no other low minimum by pushing the atoms around this vacancy. Two further starting structures for DFT had two opposite C inside the vacancy as a dimer, which published calculations find lowest in rock-salt carbides of Ti, Zr, Hf and V, though not of Nb or Ta (Smirnova et al., arXiv:2310.04841). Those gave no lower form. Also relaxed: V1 from its first guess, 0.03 eV higher (its largest move is V's 0.06 Å); V1 from a starting structure with a dimer, 4.20 eV higher (its largest move is C's 2.69 Å and its shortest new contact is C–C at 1.51 Å); V1 from a starting structure with a dimer, 4.51 eV higher (its largest move is C's 2.69 Å and its shortest new contact is C–C at 1.49 Å). Part of that comparison is only on the relaxation's coarser k-points."]}, "run_times": {"this_property": ["The learned potential PET-OMat, relaxations of a supercell with a vacancy (59 atoms, 2 defect positions): 41 s on 16 vCPUs (AMD EPYC).", "r²SCAN relaxation in a fixed cell, 7 runs (32 k-points): from 24 s (59 atoms, 5 steps) to 4.8 min (59 atoms, spin-polarised, 7 steps) on 16 vCPUs (AMD EPYC), summing to 13 min.", "r²SCAN single point, 12 runs: from 20 s (59 atoms, 32 k-points) to 3.9 min (59 atoms, 256 k-points) on 16 vCPUs (AMD EPYC), summing to 21 min.", "r²SCAN single point (60 atoms, 32 k-points): 40 s on 4 vCPUs (AMD EPYC).", "r²SCAN single point, with its SCF unconverged (59 atoms, 32 k-points, spin-polarised): 23 min on 16 vCPUs (AMD EPYC).", "r²SCAN single point (59 atoms, 32 k-points, spin-polarised): 13 min on 32 vCPUs (AMD EPYC).", "Together these used 23 vCPU-hours.", "Its runs, timed or not, include those on the perfect crystal, but not any shared ones behind its element's energy."]}}